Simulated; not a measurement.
{"formula": "Rb2SnO2S", "space_group": "Cmcm", "property": "relaxed structure and formation energy", "method": {"name": "r²SCAN", "program": "dft", "known_error": "On oxides and halides in our tests, it missed measured formation enthalpies by 0.07 eV per atom and volumes by 1% on average. Its competing phases and elements may have used any of our builds. Put on one zero, their energies agreed within 0.13 meV per atom in nine of ten, but about one magnetic run in fifty ended in another state."}, "notes": ["A learned potential took the relaxation's first steps, and DFT finished it. No distortion of lower symmetry was looked for, except any that an order of spins or orbitals brings, so the crystal may be unstable against one.", "The values with spin–orbit coupling rest on a further run, with no atom moved. All the others leave it out.", "The hull is built from a list of measured and predicted phases of these elements, in the same method. Most of those were relaxed by a learned potential and then loosely by DFT, which in a few left the potential's cell as it was.", "Our list of phases has no other structure of this formula, so none was compared.", "The gap in r²SCAN is typically 20 to 30% too narrow, by our tests."], "structure": {"cell": {"a": 10.778, "b": 8.591, "c": 5.841}, "sites": [["Rb", "8g", 0.1762, 0.1664, 0.25], ["Sn", "4c", 0, 0.5665, 0.25], ["O", "8e", 0.3756, 0, 0], ["S", "4c", 0, 0.8427, 0.25]], "relaxed_in": "r²SCAN", "before_relaxation": {"source": "a calculated one, made by putting other elements into a structure from the Materials Project or the Crystallography Open Database and relaxing it with the learned potential PET-OMat", "space_group": "Cmcm", "cell": {"a": 10.959, "b": 8.723, "c": 5.919}, "sites": [["Rb", "8g", 0.1748, 0.1615, 0.25], ["Sn", "4c", 0, 0.566, 0.25], ["O", "8e", 0.3755, 0, 0], ["S", "4c", 0, 0.8406, 0.25]]}}, "values": {"formation_energy_eV_per_atom": -1.61, "energy_above_hull_meV_per_atom": 0, "cohesive_energy_eV_per_atom": 3.84, "band_gap_eV": 2.77, "gap_is_direct": true, "least_direct_gap_eV": 2.77, "density_g_per_cm3": 4.34, "volume_Å3_per_atom": 22.53, "magnetic_order": "none", "formation_energy_with_spin_orbit_eV_per_atom": -1.607, "band_gap_with_spin_orbit_eV": 2.77, "least_direct_gap_with_spin_orbit_eV": 2.77, "dimensions_of_bonding": 3, "is_polar": false, "nearest_neighbours_Å": {"Sn–O": 2.06, "Sn–S": 2.37, "Rb–O": 2.97}, "neighbours": {"Rb": "4 O (2 at 2.97 and 2 at 3.26 Å), 4 S (1 at 3.37, 2 at 3.48 and 1 at 3.80 Å), 1 Sn at 3.59 Å and 3 Rb (2 at 3.62 and 1 at 3.80 Å)", "Sn": "4 O at 2.06 Å and 1 S at 2.37 Å [SnO₄S square pyramid]", "O": "2 Sn at 2.06 Å (99° apart) and 4 Rb (2 at 2.97 and 2 at 3.26 Å)", "S": "1 Sn at 2.37 Å and 8 Rb (2 at 3.37, 4 at 3.48 and 2 at 3.80 Å)"}, "shortest_distances_of_other_pairs_Å": {"Sn–Sn": 3.14}, "lowest_mixture_of_other_formulas": [{"formula": "Rb2SnO3", "space_group": "Cmc2_1", "share_of_atoms": 0.375, "formation_energy_eV_per_atom": -1.756, "structure_is_from": "the Materials Project"}, {"formula": "Rb4SnS4", "space_group": "P-43n", "share_of_atoms": 0.375, "formation_energy_eV_per_atom": -1.239, "structure_is_from": "the Materials Project"}, {"formula": "Rb2Sn3O7", "space_group": "Pnma", "share_of_atoms": 0.25, "formation_energy_eV_per_atom": -1.851, "structure_is_from": "the Materials Project"}], "energy_above_that_mixture_meV_per_atom": -25}, "notes_on_the_results": {"notes": ["Through its 4 O and 1 S, Sn shares edges with 2 Sn. That count leaves out Rb.", "The formation energy is relative to bcc Rb, grey Sn, O₂ molecules and orthorhombic S₈.", "No moments survive from a start with parallel spins.", "The band gap is direct, at Γ."]}, "run_times": {"relaxation_and_ground_state": ["The learned potential PET-MAD, first guess at the structure, which DFT may not use (12 atoms): 17 s on 4 vCPUs (Intel Xeon).", "r²SCAN single point, 3 runs (12 atoms): from 6 s (24 k-points) to 16 s (160 k-points) on 4 vCPUs, summing to 38 s.", "r²SCAN relaxation (12 atoms, 36 k-points, 5 steps): 11 s on 4 vCPUs (AMD EPYC).", "r²SCAN single point with band energies, 2 runs (12 atoms, 36 k-points): 9 s (bands at 10 k-points) and 12 s (bands at 44 k-points) on 4 vCPUs (AMD EPYC).", "r²SCAN+SOC single point with band energies (12 atoms, 24 k-points, bands at 10 k-points): 10 s on 16 vCPUs (AMD EPYC).", "Together these used 8.5 vCPU-minutes."]}}